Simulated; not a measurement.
{"material": "amorphous SiO₂/largely crystalline HfO₂ with an oxide layer of 50% Ca and 50% Ce, at 10.9×10¹⁴ cations/cm²", "family": "thinner and thicker dipole layers between amorphous silica and largely crystalline hafnia", "design": {"dopant": "Ca", "codopant": "Ce", "share": 50, "cations": 12}, "added_cations_1e14_per_cm2": {"Ca": 5.44, "Ce": 5.44}, "method": "Learned potentials made this structure. NEP89 quenched the two films, and PET-MAD relaxed them, and then, with every mass set to 25 u, melted the middle of the stack at 5000 K, held it at 3200 K for 4.5 ps, cooled it to 1400 K in 9 ps and then to 100 K, and relaxed it. r²SCAN at 500 eV (PAW, Γ point, dipole correction) then relaxed it for up to 12 steps, towards 0.12 eV/Å. Atoms tagged 0 stayed where the potentials put them, and those tagged 2 moved as one body. The undoped stacks' and crystalline oxides' values were calculated beforehand in the DFT code, with the same PAW files. A threshold shift is the vacuum step of a blank, which is the same stack with a layer of HfO₂, less this stack's. The blank's layer has as many cations as this one. What HSE06 adds to the blank is taken from a blank with eight. No cell was tested for whether bonds still join the silica to the hafnia.", "check_against_measurements": "At this dose the method failed its check. With La, Al and Y, mean shifts from the blank were 0.37 V off, where predicting no shift gives 0.29, though the three came out in the measured order. From the stack with no layer, which wasn't the check's zero, they were 0.20 V off. The measured values were interpolated or scaled from other doses, and the other elements and quantities are unchecked at this one. No measured shift was compared for Ca. No measured shift was compared for Ce.", "limits": "There is no silicon channel, gate metal or fixed charge, and the layer was put at the interface by hand. The potentials have no explicit long-range electrostatics. PET-MAD's energies favour large dipoles more than r²SCAN's do, so it probably exaggerates differences between layers. The slab's free faces can set its gap. The melt's height is fixed by an assumed volume for each oxide, which the added thickness mostly repeats.", "note": "This is one small glass. Its step scatters from glass to glass by 0.6 to 1.2 V, depending on the layer, so only the mean of many is a prediction. A state's shares are as the DFT code divides it among the atoms, and another division would give other shares.", "zero_of_the_shifts": "The blank only adds HfO₂ to HfO₂, which should shift nothing, yet its vacuum step lies 0.41 ± 0.05 V from that of the stack with no layer, for an unknown cause. So the zero of these shifts is unsure by about that much, and those from the blank were mostly more negative than the measured ones.", "threshold_shift_of_all_cells_V": {"mean": -0.842, "standard_error": 0.06, "cells": 122, "mean_from_the_stack_with_no_layer": -0.416}, "r2SCAN": {"vacuum_step_hafnia_less_silica_eV": 0.251, "slab_gap_eV": 1.048, "highest_filled_state_shares": {"O": 0.95, "Si": 0.0, "Hf": 0.04, "Ca": 0.0, "Ce": 0.0}, "lowest_empty_state_shares": {"O": 0.05, "Si": 0.0, "Hf": 0.0, "Ca": 0.0, "Ce": 0.95}, "threshold_shift_V": -1.777, "largest_force_left_eV_per_angstrom": 0.104, "dopants": {"Ca": {"effective_coordination_number": 4.77, "oxygen_bond_angstrom": 2.356, "share_of_its_oxygens_on_Si": 0.65, "share_of_its_oxygens_on_Hf": 0.42}, "Ce": {"effective_coordination_number": 5.78, "oxygen_bond_angstrom": 2.286, "share_of_its_oxygens_on_Si": 0.48, "share_of_its_oxygens_on_Hf": 0.52}}, "Si_O_Si_bridges": 38, "oxygens_on_one_Si": 20, "O_O_bonds": 0}, "structure_from_the_learned_potentials": {"cell_angstrom": [10.5, 10.5, 30.0], "elements": "O O Si Si O O O O O Si O O O Si Si Si O O Si O Si O O Si O Si O Si O O O O O O O Si Si O Si O Si Si Si O O O Si Si O Si O O O O Si O O Si O O O O O O Si O O O O O Si O Hf O O O O Hf Hf Hf O O O O O Hf O Hf O Hf O O O O Hf Hf O O Hf O O O Hf Hf Hf O O O O Hf O O Hf O O Hf Hf O O O O O O O O Hf O Hf O O O O Hf O O O Hf Hf O Hf O O Hf O Ca Ce O O Ce O Ce Ce Ce O O O Ca O Ce Ca O O O O O O O O Ca O Ca O Ca O", "tags": "010111000101001111101011001110110110000000100001010000011011101101010011221212221111212121112222121211121222112221121122122111121112122122211212111111111111111111111111111111", "positions_angstrom": [[4.548, 9.423, 6.079], [9.813, 3.47, 9.167], [1.286, 8.733, 8.688], [0.334, 2.245, 9.632], [5.376, 3.056, 15.163], [3.892, 2.071, 10.812], [8.358, 1.677, 8.249], [8.595, 7.397, 7.542], [8.01, 4.345, 7.354], [4.897, 5.428, 9.718], [7.079, 8.586, 5.589], [10.041, 1.043, 10.455], [4.397, 6.359, 8.466], [4.321, 5.8, 6.969], [3.536, 6.033, 12.327], [5.838, 8.043, 12.169], [9.155, 9.079, 9.638], [8.353, 4.903, 12.0], [5.708, 4.328, 16.125], [0.946, 1.65, 8.231], [9.347, 7.608, 8.954], [2.76, 8.645, 8.0], [5.953, 1.393, 9.506], [5.201, 1.617, 14.452], [8.089, 6.135, 5.363], [7.242, 4.876, 6.01], [5.465, 8.85, 10.872], [4.597, 2.398, 9.436], [2.146, 6.804, 12.432], [6.336, 0.711, 5.107], [7.33, 7.281, 12.173], [0.828, 1.957, 13.767], [6.229, 2.314, 7.146], [3.4, 4.757, 13.344], [1.271, 2.982, 10.682], [0.662, 1.818, 6.62], [0.393, 9.435, 6.013], [3.767, 2.085, 8.081], [6.037, 2.273, 5.549], [2.039, 2.406, 6.044], [8.977, 3.139, 7.818], [6.831, 1.205, 8.147], [10.071, 8.675, 13.553], [0.237, 0.528, 5.714], [6.647, 10.227, 7.526], [4.456, 2.57, 5.408], [3.451, 2.866, 6.664], [10.176, 9.927, 10.618], [1.895, 8.942, 5.571], [1.028, 2.204, 15.382], [9.952, 2.892, 6.535], [6.951, 3.549, 5.037], [3.434, 4.455, 6.946], [9.718, 8.455, 5.42], [8.378, 7.651, 5.955], [5.135, 3.906, 9.25], [2.166, 1.19, 15.93], [3.227, 8.516, 6.426], [9.875, 9.468, 12.106], [10.172, 1.806, 16.186], [0.694, 4.482, 13.04], [3.613, 6.975, 6.099], [3.709, 5.405, 10.812], [6.343, 5.866, 10.266], [6.135, 9.835, 6.029], [8.864, 6.519, 10.057], [0.512, 7.299, 8.864], [6.864, 3.822, 17.192], [0.296, 9.447, 7.626], [5.799, 5.492, 6.403], [7.685, 6.065, 11.138], [1.195, 9.519, 10.098], [1.566, 0.17, 23.433], [5.401, 8.924, 22.954], [6.644, 3.291, 21.249], [0.198, 0.174, 24.906], [8.278, 5.334, 19.7], [9.403, 1.919, 24.533], [1.566, 7.17, 23.432], [9.403, 8.918, 24.536], [6.554, 1.166, 13.64], [1.442, 7.148, 21.374], [6.25, 8.707, 16.341], [9.385, 7.248, 21.025], [5.446, 7.173, 24.912], [7.895, 7.364, 19.55], [8.258, 0.169, 24.962], [2.748, 6.097, 20.15], [2.678, 1.92, 23.149], [10.058, 5.226, 20.84], [4.343, 10.4, 20.291], [6.617, 0.356, 21.367], [0.199, 7.172, 24.906], [8.258, 3.67, 24.96], [4.15, 8.918, 24.537], [6.815, 7.17, 23.438], [7.468, 0.761, 16.271], [0.151, 5.426, 22.949], [6.964, 9.848, 14.855], [7.926, 1.92, 23.15], [1.588, 3.708, 15.71], [1.467, 0.095, 21.315], [8.316, 2.527, 16.512], [1.566, 3.67, 23.432], [2.65, 0.125, 19.198], [8.257, 7.169, 24.963], [5.446, 0.172, 24.911], [7.927, 5.421, 23.149], [8.774, 9.111, 14.447], [4.918, 1.793, 20.905], [7.929, 8.919, 23.15], [5.447, 3.672, 24.912], [4.15, 5.419, 24.538], [10.023, 7.05, 13.365], [0.682, 5.741, 19.292], [4.151, 1.918, 24.539], [5.452, 8.788, 20.864], [6.773, 7.311, 21.275], [0.152, 8.924, 22.95], [5.4, 5.424, 22.955], [4.051, 7.515, 20.471], [0.198, 3.671, 24.904], [3.006, 3.671, 24.96], [1.425, 8.959, 19.325], [1.04, 9.172, 16.821], [8.041, 1.698, 20.356], [6.108, 1.93, 19.293], [6.815, 0.169, 23.439], [6.648, 9.068, 19.227], [1.34, 3.931, 21.275], [1.079, 1.425, 18.841], [3.006, 0.169, 24.961], [0.808, 7.413, 17.852], [0.151, 1.925, 22.947], [2.679, 8.92, 23.146], [2.735, 6.66, 18.208], [9.402, 5.42, 24.534], [6.814, 3.67, 23.438], [5.4, 1.925, 22.954], [0.802, 2.011, 20.766], [9.472, 0.184, 20.463], [3.005, 7.17, 24.959], [0.095, 8.9, 20.822], [2.678, 5.42, 23.148], [8.108, 5.916, 14.306], [2.446, 2.933, 12.53], [1.028, 9.116, 14.077], [4.959, 0.369, 15.481], [6.154, 4.537, 19.369], [2.983, 1.993, 20.375], [5.605, 0.093, 17.761], [1.439, 5.834, 14.61], [2.579, 9.635, 15.486], [0.237, 6.42, 16.214], [4.077, 4.535, 19.928], [3.95, 1.55, 13.421], [9.357, 3.047, 13.019], [4.462, 4.665, 17.116], [4.696, 7.127, 16.95], [9.959, 0.076, 17.883], [3.878, 1.274, 17.986], [9.498, 3.109, 20.726], [4.867, 6.837, 12.652], [3.119, 7.399, 15.466], [5.841, 9.095, 13.393], [9.529, 8.237, 18.642], [8.586, 1.885, 18.455], [3.828, 9.259, 17.652], [2.793, 3.215, 17.786], [6.102, 5.725, 15.431], [0.292, 5.953, 11.439], [6.251, 6.504, 18.492], [5.266, 0.387, 11.712], [8.539, 3.738, 14.915]]}, "structure_after_r2SCAN": {"cell_angstrom": [10.5, 10.5, 30.0], "elements": "O O Si Si O O O O O Si O O O Si Si Si O O Si O Si O O Si O Si O Si O O O O O O O Si Si O Si O Si Si Si O O O Si Si O Si O O O O Si O O Si O O O O O O Si O O O O O Si O Hf O O O O Hf Hf Hf O O O O O Hf O Hf O Hf O O O O Hf Hf O O Hf O O O Hf Hf Hf O O O O Hf O O Hf O O Hf Hf O O O O O O O O Hf O Hf O O O O Hf O O O Hf Hf O Hf O O Hf O Ca Ce O O Ce O Ce Ce Ce O O O Ca O Ce Ca O O O O O O O O Ca O Ca O Ca O", "tags": "010111000101001111101011001110110110000000100001010000011011101101010011221212221111212121112222121211121222112221121122122111121112122122211212111111111111111111111111111111", "positions_angstrom": [[4.548, 9.423, 6.079], [9.817, 3.455, 9.166], [1.286, 8.733, 8.688], [0.328, 2.229, 9.645], [5.499, 3.311, 15.225], [3.923, 2.17, 10.826], [8.358, 1.677, 8.249], [8.595, 7.397, 7.542], [8.01, 4.345, 7.354], [4.924, 5.466, 9.737], [7.079, 8.586, 5.589], [10.003, 1.016, 10.422], [4.397, 6.359, 8.466], [4.321, 5.8, 6.969], [3.657, 6.26, 12.349], [6.013, 8.271, 12.136], [9.17, 9.052, 9.67], [8.379, 5.03, 12.089], [5.862, 4.571, 16.194], [0.946, 1.65, 8.231], [9.353, 7.597, 8.954], [2.76, 8.645, 8.0], [5.959, 1.444, 9.498], [5.335, 1.884, 14.489], [8.089, 6.135, 5.363], [7.242, 4.876, 6.01], [5.645, 9.112, 10.86], [4.602, 2.439, 9.429], [2.286, 7.068, 12.444], [6.336, 0.711, 5.107], [7.455, 7.43, 12.099], [1.006, 2.178, 13.789], [6.229, 2.314, 7.146], [3.538, 5.044, 13.432], [1.271, 2.888, 10.73], [0.662, 1.818, 6.62], [0.393, 9.435, 6.013], [3.767, 2.085, 8.081], [6.037, 2.273, 5.549], [2.039, 2.406, 6.044], [8.977, 3.139, 7.818], [6.831, 1.205, 8.147], [10.253, 8.874, 13.674], [0.237, 0.528, 5.714], [6.647, 10.227, 7.526], [4.456, 2.57, 5.408], [3.451, 2.866, 6.664], [10.202, 9.921, 10.622], [1.895, 8.942, 5.571], [1.231, 2.438, 15.396], [9.952, 2.892, 6.535], [6.951, 3.549, 5.037], [3.434, 4.455, 6.946], [9.718, 8.455, 5.42], [8.378, 7.651, 5.955], [5.131, 3.952, 9.236], [2.416, 1.495, 15.958], [3.227, 8.516, 6.426], [10.021, 9.43, 12.116], [10.406, 2.023, 16.234], [0.89, 4.69, 12.938], [3.613, 6.975, 6.099], [3.776, 5.486, 10.881], [6.375, 5.902, 10.277], [6.135, 9.835, 6.029], [8.898, 6.491, 10.04], [0.512, 7.299, 8.864], [7.066, 4.059, 17.205], [0.296, 9.447, 7.626], [5.799, 5.492, 6.403], [7.718, 6.13, 11.144], [1.216, 9.526, 10.084], [1.966, 0.538, 23.525], [5.8, 9.292, 23.046], [7.036, 3.604, 21.304], [0.597, 0.542, 24.998], [8.609, 5.656, 19.811], [9.803, 2.288, 24.625], [1.965, 7.538, 23.524], [9.803, 9.286, 24.628], [6.681, 1.435, 13.653], [1.813, 7.521, 21.46], [6.465, 8.999, 16.365], [9.738, 7.596, 21.09], [5.846, 7.541, 25.004], [8.211, 7.672, 19.619], [8.657, 0.538, 25.053], [3.084, 6.372, 20.3], [3.078, 2.288, 23.241], [10.39, 5.574, 20.956], [4.693, 10.728, 20.377], [6.994, 0.71, 21.442], [0.598, 7.541, 24.998], [8.657, 4.039, 25.052], [4.55, 9.287, 24.629], [7.214, 7.538, 23.53], [7.642, 1.074, 16.282], [0.55, 5.794, 23.041], [7.133, 10.128, 14.88], [8.326, 2.288, 23.242], [1.734, 3.975, 15.665], [1.841, 0.455, 21.39], [8.56, 2.788, 16.563], [1.965, 4.038, 23.524], [2.97, 0.44, 19.34], [8.657, 7.537, 25.055], [5.846, 0.54, 25.002], [8.326, 5.789, 23.241], [8.962, 9.421, 14.498], [5.284, 2.122, 21.014], [8.328, 9.288, 23.242], [5.846, 4.04, 25.004], [4.55, 5.788, 24.63], [10.188, 7.229, 13.606], [1.01, 6.068, 19.407], [4.55, 2.287, 24.631], [5.781, 9.105, 20.968], [7.156, 7.691, 21.365], [0.551, 9.293, 23.041], [5.8, 5.793, 23.047], [4.41, 7.798, 20.604], [0.597, 4.04, 24.996], [3.405, 4.039, 25.052], [1.685, 9.324, 19.397], [1.315, 9.456, 16.899], [8.399, 2.029, 20.437], [6.398, 2.25, 19.36], [7.215, 0.537, 23.53], [6.921, 9.355, 19.272], [1.737, 4.328, 21.342], [1.423, 1.778, 18.933], [3.405, 0.538, 25.053], [1.124, 7.709, 17.988], [0.55, 2.293, 23.039], [3.079, 9.289, 23.238], [3.066, 6.985, 18.37], [9.802, 5.788, 24.626], [7.214, 4.039, 23.53], [5.799, 2.294, 23.046], [1.195, 2.394, 20.867], [9.814, 0.509, 20.542], [3.404, 7.538, 25.051], [0.435, 9.246, 20.964], [3.078, 5.789, 23.24], [8.195, 6.072, 14.314], [2.553, 3.205, 12.519], [1.208, 9.351, 14.152], [5.133, 0.607, 15.492], [6.503, 4.803, 19.427], [3.35, 2.34, 20.452], [5.891, 0.388, 17.846], [1.668, 6.111, 14.711], [2.823, 9.892, 15.568], [0.594, 6.649, 16.376], [4.487, 4.875, 20.076], [4.09, 1.853, 13.449], [9.555, 3.26, 13.033], [4.64, 4.923, 17.198], [4.948, 7.405, 17.092], [10.307, 0.375, 18.03], [4.146, 1.536, 18.038], [9.879, 3.439, 20.799], [4.989, 7.092, 12.576], [3.314, 7.638, 15.566], [6.089, 9.293, 13.385], [9.814, 8.504, 18.654], [8.863, 2.196, 18.51], [4.102, 9.522, 17.747], [2.996, 3.401, 17.78], [6.26, 5.956, 15.48], [0.36, 6.327, 11.581], [6.589, 6.78, 18.525], [5.401, 0.613, 11.782], [8.779, 3.968, 14.948]]}, "run_times": ["melt and quench of 2 cells with the learned potential PET-MAD, 64 runs (174 atoms): 2,897 to 6,172 s each on 4 vCPUs (AMD EPYC, Intel Xeon).", "r²SCAN relaxation, 128 runs (174 atoms): 492 to 6,508 s each on 16 vCPUs (AMD EPYC, Intel Xeon).", "HSE06 single point, 3 runs (174 atoms): 1,021 to 1,399 s each on 16 vCPUs (Intel Xeon)."]}